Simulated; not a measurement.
{"property": "XPS core-level shifts at a defect", "host": "monoclinic ZrO₂", "formula": "ZrO2", "space_group": "P2_1/c", "defect": "C on a site of O next to Mg on a site of Zr", "symbol": "C_O–Mg_Zr(+2)", "charge": 2, "series": ["Core-level shifts of C in monoclinic ZrO₂", "Core-level shifts of Mg in monoclinic ZrO₂", "Core-level shifts of the host's atoms around a guest on a site of O next to Mg on a site of Zr in monoclinic ZrO₂"], "method": "Every value is calculated by DFT, and not measured, in the plane-wave PAW program VASP 6.6.1. The cell has 144 sites, on a lattice from r²SCAN in our DFT code, with one mean-value k-point, a cutoff of 410 eV and the PAW files C, Mg_GW, O and Zr_sv. The start is the lowest state of this charge in an earlier search of many sites, shapes and spins, in r²SCAN and HSE06. Its relaxation is in the meta-GGA r²SCAN, as a closed shell. That state's bonds, charges and core levels are used to choose at most three atoms, within 5.5 Å of the defect. On that structure, r²SCAN, the screened hybrid HSE06 and the GGA PBEsol give each one's binding energy as the difference of two total energies (ΔSCF), without and with a whole core hole. Its electron leaves the cell, the valence electrons relax, and the atoms and the other core electrons are held. The hole has no spin, and there is no spin–orbit coupling. Such an energy holds a constant of the PAW file, so only its shift is given, from a reference in the same supercell. Our own code aligns each cell with the perfect one by its far atoms' core levels, and takes out the potential of a charged defect's images, as Kumagai and Oba's point charges (Phys. Rev. B 89, 195205) in the crystal's calculated static permittivity. Bader charges are from critic2, with the smooth valence density summed in the whole density's basins, so they can differ from all-electron ones. The warm-ups start from neutral atoms' density, which in a charged cell draws a harmless warning from VASP's mixer (BRMIX).", "definitions": "A positive shift is to a higher binding energy. It's that between two peaks of one sample, with one Fermi level, in the limit of few defects. A defect that moves the Fermi level also moves all the peaks together, which isn't counted. A charged defect's own potential is counted, with no screening by free carriers or by a nearby defect of the other sign. The initial-state part is from the Kohn–Sham core level in the ground state, and the screening part is the rest, which is negative where the electrons screen the hole better than at the reference. The final state is the one that an SCF with a closed shell reached, and there are no satellites, widths or intensities. Few atoms lie beside a dilute defect, so a shift doesn't show that its peak could be seen. A small v is a vacancy.", "lab_check": "This method missed its lab check, whose mark was a mean miss of 25%. On 36 shifts of a host's atom with one or two known bonds changed, r²SCAN's mean miss was 0.63 eV, or 56% of the measured shifts' mean size (59% in HSE06 and 52% in PBEsol). Of the 34 that were measured at 0.3 eV or more, it gave 33 the right sign and 1 almost no shift, but it gave the smaller shift of Si–H in silicon the wrong sign. All are lines of O, C, Si, Ge or As, so no metal's line was checked, and none was measured at a lone defect in a bulk crystal. They are of the same bond at a surface, at an interface or in a film, where its strain, screening and charge differ. Our shift was too large in 13 of the 14 where our defect was charged (mostly O–H), and too small in 15 of the 22 where it was neutral. On 6 shifts between two forms of a guest, mostly in heavily doped or implanted samples, r²SCAN's mean miss was 2.55 eV (89%), with every sign right. Most of that miss is from two shifts in SiO₂ between forms of opposite charge, which it made about 2.5 times too large.", "known_error": "In our tests in r²SCAN, a cell about twice as large moved 35 shifts at 16 charged defects by a mean 0.02 eV (1.5% of their mean size) and at most 0.08, and 12 shifts at 6 neutral ones by a mean 0.04 eV (6%) and at most 0.15, at a deep defect in silicon. A cutoff of 600 eV with harder PAW files for the light elements moved 20 shifts by a mean 0.01 eV (0.7%). Like atoms' core levels in the perfect cells differ by up to 0.04 eV, and mostly by under 0.01, so a shift of under 0.1 eV means little. Searching 61 defects again, with three times the random moves, found a lower state at 7 of their 183 stable charges (4%).", "notes": ["In our test on one pair of gas molecules, the frozen core of this PAW file for Mg made the Mg 2p shift 13% larger than all-electron ΔSCF's in PySCF."], "lines": [{"line": "C 1s", "atom": "C1", "which": "the defect's own C", "neighbours_in_r²SCAN": "2 O at 1.31 to 1.34 Å, 1 Mg at 2.35 Å and 2 Zr at 2.43 to 2.65 Å", "Bader_charge_in_r²SCAN_e": 1.06, "against": "the line of C_i(+4) in the same crystal", "note": "With the hole the lowest empty level lies only 0.14 eV in PBEsol above the highest filled one, at this k-point. So some charge may have fallen towards that hole, or another final state may lie close by, and this shift is less sure. With the hole in the reference the lowest empty level lies only 0.03 eV in r²SCAN and 0.03 eV in PBEsol above the highest filled one, at this k-point. So some charge may have fallen towards that hole, or another final state may lie close by, and this shift is less sure.", "shift_eV": {"r²SCAN": -3.64, "HSE06": -3.69, "PBEsol": -3.34}, "agreement_between_methods": "The three methods agree on the sign. They span 0.35 eV, or 10% of their mean size.", "parts_in_r²SCAN_eV": {"initial_state": -3.21, "screening": -0.43}, "alignment_and_images_included_in_r²SCAN_eV": -0.48, "reference_sites_in_r²SCAN": [{"neighbours": "3 O at 1.28 to 1.29 Å and 3 Zr at 2.48 to 2.87 Å", "Bader_charge_e": 2.27}]}, {"line": "Mg 2p", "atom": "Mg2", "which": "the defect's own Mg", "neighbours_in_r²SCAN": "6 O at 1.96 to 2.45 Å and 1 C at 2.35 Å", "Bader_charge_in_r²SCAN_e": 1.68, "against": "the line of Mg_Zr(-2) in the same crystal", "shift_eV": {"r²SCAN": 0.94, "HSE06": 0.99, "PBEsol": 0.89}, "agreement_between_methods": "The three methods agree on the sign. They span 0.10 eV, or 11% of their mean size.", "parts_in_r²SCAN_eV": {"initial_state": 1.04, "screening": -0.1}, "alignment_and_images_included_in_r²SCAN_eV": 0.64, "reference_sites_in_r²SCAN": [{"neighbours": "7 O at 2.02 to 2.52 Å", "Bader_charge_e": 1.71}]}, {"line": "O 1s", "atom": "O3", "which": "the O whose bonds the defect changes most, or one of several such, which is on or near a site of its own, 1.3 Å from the nearest part of the defect", "neighbours_in_r²SCAN": "1 C at 1.31 Å, 1 Mg at 2.22 Å and 2 Zr at 2.47 to 2.65 Å", "Bader_charge_in_r²SCAN_e": -1.32, "against": "the line of O on the same kind of site in the perfect crystal", "shift_eV": {"r²SCAN": 2.8, "HSE06": 2.87, "PBEsol": 2.63}, "shift_from_the_mean_line_of_all_its_sites_eV": {"r²SCAN": 2.58, "HSE06": 2.62, "PBEsol": 2.41}, "agreement_between_methods": "The three methods agree on the sign. They span 0.24 eV, or 9% of their mean size.", "parts_in_r²SCAN_eV": {"initial_state": 2.35, "screening": 0.45}, "alignment_and_images_included_in_r²SCAN_eV": 0.22, "reference_sites_in_r²SCAN": [{"share": 0.5, "neighbours": "4 Zr at 2.15 to 2.27 Å", "Bader_charge_e": -1.36, "shift_from_the_mean_eV": 0.22}, {"is_this_atom's": true, "share": 0.5, "neighbours": "3 Zr at 2.05 to 2.16 Å", "Bader_charge_e": -1.3, "shift_from_the_mean_eV": -0.22}]}], "structure_in_r²SCAN": {"shape": "One C lies between the sites, with 2 O at 1.31 to 1.34 Å, 1 Mg at 2.35 Å and 2 Zr at 2.43 to 2.65 Å. One Mg lies 0.56 Å from a 7-fold site of Zr, with 6 O at 1.96 to 2.45 Å and 1 C at 2.35 Å. A 3-fold site of O is empty, 1.21 Å from the C and 2.51 Å from the Mg. Those two atoms are 2.35 Å apart. The empty site of O is of kind 2 of 2, which has 3 Zr at 2.05 to 2.16 Å in the perfect crystal.", "largest_force_eV_per_Å": 0.03, "triplet_above_the_closed_shell_at_this_structure_and_k_point_eV": 2.93, "nearest_and_most_shifted_atoms": {"columns": "atom, x, y and z (Å from the defect's middle), Bader charge (e), and initial-state shift (eV; C 1s, Mg 2p, O 1s and Zr 3d) from its own site in the perfect crystal, or for one of the defect's own atoms from its reference", "rows": ["C1 -0.822 -0.128 -0.404 +1.06 -3.21", "Mg2 1.263 0.925 -0.132 +1.68 +1.04", "O3 -0.947 1.159 -0.183 -1.32 +2.35", "O4 -0.259 -0.300 -1.602 -1.31 +2.44", "O5 1.501 2.275 1.276 -1.38 -0.09", "O6 1.893 2.321 -1.410 -1.39 +0.03", "O7 2.330 -0.410 -1.249 -1.40 -0.01", "O8 1.734 -0.351 1.417 -1.40 +0.27", "Zr9 -2.304 -1.958 0.210 +2.59 +0.24", "O10 -2.914 -0.431 -1.195 -1.32 +0.56", "Zr11 0.369 -1.491 2.530 +2.64 +0.36", "O12 -1.377 -2.481 2.043 -1.31 +0.46", "Zr13 -1.839 1.159 -2.482 +2.62 +0.74", "O14 -0.859 0.050 3.102 -1.30 +0.30", "O15 -0.956 -3.310 -0.498 -1.30 +0.37", "O16 1.376 -3.005 1.237 -1.36 +0.29", "Zr17 1.249 -1.511 -2.811 +2.68 +0.56", "O18 -3.138 2.288 -1.344 -1.35 +0.77", "O19 -0.509 2.546 -3.015 -1.31 +0.61", "Zr20 -2.223 3.418 0.339 +2.66 +0.65"]}, "references": {"C_i(+4)": "One C lies between the sites, with 3 O at 1.28 to 1.29 Å and 3 Zr at 2.48 to 2.87 Å.", "Mg_Zr(-2)": "One Mg lies on a 7-fold site of Zr, with 7 O at 2.02 to 2.52 Å."}, "primitive_cell_Å": ["5.1534 0.0000 -0.0098", "0.0000 5.2249 0.0000", "-0.8617 0.0000 5.2606"], "supercell_matrix": [[-1, -2, -1], [1, -2, 1], [-2, 1, 1]], "nearest_image_Å": 12.5}, "run_times": ["r²SCAN relaxation in VASP, with core levels and a triplet's single point, 3 runs (144 to 145 atoms): 619 to 3,003 s each on 16 vCPUs (AMD EPYC).", "r²SCAN relaxation of the perfect cell in VASP, with core levels and Bader charges (144 atoms): 405 s on 16 vCPUs (AMD EPYC).", "r²SCAN single point in VASP, and its Bader charges in critic2, 4 runs (144 to 145 atoms): 195 to 344 s each on 16 vCPUs (AMD EPYC, Intel Xeon).", "r²SCAN single points without a core hole and with each, in VASP, from a semilocal warm-up, 4 runs (144 to 145 atoms): 358 to 1,239 s each on 16 vCPUs (AMD EPYC, Intel Xeon).", "HSE06 single point without a core hole, in VASP, from a semilocal warm-up, 4 runs (144 to 145 atoms): 838 to 1,571 s each on 16 vCPUs (AMD EPYC).", "HSE06 single point with a core hole, in VASP, from a semilocal warm-up, 7 runs (144 to 145 atoms): 962 to 2,868 s each on 16 vCPUs (AMD EPYC, Intel Xeon).", "PBEsol single points without a core hole and with each, in VASP, from a semilocal warm-up, 4 runs (144 to 145 atoms): 213 to 682 s each on 16 vCPUs (AMD EPYC, Intel Xeon).", "PBEsol single point without a core hole, in VASP, from a semilocal warm-up (144 atoms): 140 s on 16 vCPUs (AMD EPYC)."]}